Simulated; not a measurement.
{"formula": "Ca2HfO4", "space_group": "Pbam", "property": "point defect", "of": {"defect": "Hf on Ca's site"}, "method": {"name": "HSE06 supercell at one k-point, with the atoms held where r²SCAN left them after a search in PBEsol, and corrected for its size", "program": "VASP 6.6.1, with our DFT code for the band gap and the permittivities, and pydefect 0.10.1 for the correction", "known_error": "This sort of defect wasn't checked systematically, but donors' levels deeper than 0.1 eV were 0.3 eV from measured ones on average, and anion vacancies' 0.5 eV."}, "notes": ["Charges from +2 to 0 were calculated, in a supercell of 84 atoms whose images lie 11.3 Å apart. There, at one mean-value k-point, away from Γ, VASP relaxed ten defect structures with PBEsol, and then, with r²SCAN, the best at each charge that the defect held. A relaxation stops, often at its first step in the second functional, once it is predicted to gain under 4 meV more in the first or 8 meV in the second, and that gain is counted. One that runs out of steps may have up to 50 meV left. The size correction (after Kumagai and Oba) uses a static permittivity of 12 to 23 by axis.", "Where Hf has a partly filled d or f shell, its levels are less sure, since its structures and spins come from semilocal functionals, and a hybrid too can misplace such a shell.", "Only the nearest neighbours are listed, so longer bonds may be left out.", "The remaining notes are on the crystal's structure and ground state.", "The gap in r²SCAN is typically 20 to 30% too narrow, by our tests."], "caution": "Some of these results are doubtful; see the notes after them.", "values": {"host_band_gap_eV": 5.47, "stable_charges": null, "transition_levels": [{"charges": "+2/+1", "above_valence_band_eV": null, "below_conduction_band_eV": null}, {"charges": "+1/0", "above_valence_band_eV": null, "below_conduction_band_eV": null}]}, "structure": {"cell": {"a": 5.709, "b": 9.847, "c": 3.263}, "sites": [["Ca", "4g", 0.0668, 0.3195, 0], ["Hf", "2b", 0, 0, 0.5], ["O", "4g", 0.2278, 0.0444, 0], ["O", "4h", 0.1378, 0.8065, 0.5]], "relaxed_in": "r²SCAN", "starting_structure": "a calculated one from the Materials Project"}, "ground_state": {"method": "r²SCAN", "program": "our DFT code", "energy_above_hull_meV_per_atom": 3, "magnetic_order": "none"}, "notes_on_the_results": {"notes": ["VASP then ran HSE06 on two of the defect's structures and on the perfect cell, with the atoms held. Those are the states that were stable in r²SCAN or might become so, with any other spin that lay lowest in PBEsol but that neither of the two could hold, and the hybrid hasn't tested any other charge. The valence-band top is the perfect cell's highest level, moved by r²SCAN's step from its k-point to the true top, and the gap of 5.5 eV is HSE06's by our DFT code. These values leave out spin–orbit coupling, which hardly changes the ground state's gap.", "As the Fermi level rises through the gap, the defect's charge seems to go from +2 to +1, then 0. (+2/+1) isn't settled: at a charge of +1, the study in r²SCAN, with self-interaction taken out, traps its electron, and the hybrid binds it less than that study does, and by under 0.6 eV if at all, on a structure from that study. (+1/0) isn't settled: at a charge of +1, the study in r²SCAN, with self-interaction taken out, traps its electron, and the hybrid binds it less than that study does, and by under 0.6 eV if at all, on a structure from that study. It isn't known whether the defect can turn negative.", "Counting from the valence-band top, the study from r²SCAN's energies, in the same gap, has (+2/+1) at 4.69 eV; (+1/0) not settled. That study's energy at a charge of +1 isn't plain r²SCAN's, whose self-interaction tends to spread a carrier. The trapped electron's energy is taken from its orbital, as calculated in the same structure without that carrier. Not all of that study's levels are settled.", "At a charge of +2, it has 7 O at 2.12 to 2.87 Å, where Ca had 7 O at 2.35 to 2.86 Å.", "With self-interaction taken out, the study in r²SCAN traps an electron 0.78 eV from the conduction-band bottom, at a charge of +1. Methods can differ by half an eV or more on such a carrier, even on one structure.", "These further numbers aren't settled. A state at a charge of +1 isn't counted, since a carrier is bound less than in r²SCAN with its self-interaction taken out. If it is counted, then by HSE06's own states, at +2 and +1, (+2/+1) lies 0.46 eV below the conduction-band bottom.", "HSE06 often makes so wide a gap too narrow, by a few tenths of an eV or, in the widest, by over 2 eV, so levels may lie further from one edge or both than is given, and one just inside the true gap may be missed.", "The remaining notes are on the crystal's structure and ground state.", "Learned potentials relaxed some other structures of this formula and put them higher, and DFT didn't calculate them, so one may still be lower."]}, "run_times": {"this_property": ["Our DFT code, r²SCAN single point (14 atoms, 60 k-points): 6 s on 4 vCPUs (AMD EPYC).", "Our DFT code, HSE06 single point with band energies (14 atoms, 30 k-points, bands at 2 k-points): 39 s on 16 vCPUs (AMD EPYC).", "Our DFT code, r²SCAN single point with band energies (14 atoms, 135 k-points, bands at 4 k-points): 11 s on 4 vCPUs (AMD EPYC).", "Our DFT code, r²SCAN DFPT Γ-point phonons, permittivity and Born charges with their ground state (14 atoms, 60 k-points, further k-points of its own for the field's response): 1.9 min on 4 vCPUs (Intel Xeon 6975P-C).", "pydefect, finite-size charge corrections, 15 runs: 2 to 5 s each on 4 vCPUs, summing to 49 s.", "Its runs, timed or not, include those on the perfect crystal, and the semilocal search for the defect's structures."]}}